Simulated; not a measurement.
{"series": "Ions by the loss of Me-amd from MMe(Me-amd), in the gas", "what_changes": "the central atom, M", "about": "These values are gathered from the members' own records, and the series may have further members that aren't given here. A pair of members is compared in the methods that have both. The methods disagree on it if two put it in opposite orders, each by more than any stated margin, and it's otherwise too close to tell if one is within that margin. Signs are counted likewise. A percentage is null where the mean size is within the margin. Agreement between methods doesn't show that they're right.", "quantities": [{"quantity": "the threshold at 0 K of dissociative attachment, with the electron on what is lost, in eV", "methods_and_checks": ["A threshold is the least energy that an electron has to bring for the parts at rest, with no barrier or resonance calculated, and a negative one means that the step gives out energy. Single points in PySCF, in a triple-zeta basis with diffuse functions (quadruple zeta for CCSD(T)), on ωB97X-D3(BJ) structures, with a shared spin–orbit shift and, unless the value is vertical, zero-point energy. A member may never have been made. Each ion has the lowest form that any start reached. Other isomers weren't searched for, and may lie lower. Thresholds of attachment aren't checked against measurements."], "members": [{"member": "e⁻ + ZnMe(Me-amd) → ZnMe + Me-amd⁻", "ωB97M-V": 1.98, "PBE0-D3(BJ)": 1.95, "r²SCAN-D4": 1.89, "B2GP-PLYP-D3(BJ)": 2.0}, {"member": "e⁻ + AlMe(Me-amd) → AlMe + Me-amd⁻", "ωB97M-V": 1.51, "PBE0-D3(BJ)": 1.86, "r²SCAN-D4": 1.96, "B2GP-PLYP-D3(BJ)": 1.73, "CCSD(T)": 1.62}, {"member": "e⁻ + GaMe(Me-amd) → GaMe + Me-amd⁻", "ωB97M-V": 0.5, "PBE0-D3(BJ)": 0.71, "r²SCAN-D4": 0.78, "B2GP-PLYP-D3(BJ)": 0.68, "CCSD(T)": 0.58}, {"member": "e⁻ + InMe(Me-amd) → InMe + Me-amd⁻", "ωB97M-V": 0.25, "PBE0-D3(BJ)": 0.34, "r²SCAN-D4": 0.4, "B2GP-PLYP-D3(BJ)": 0.28, "CCSD(T)": 0.23}], "agreement": {"margin": 0.05, "all methods": {"on_each_member's_sign": {"agree": 4, "disagree": 0}, "on_each_pair's_order": {"agree": 5, "disagree": 1}}, "PBE0-D3(BJ) against ωB97M-V": {"on_each_member's_sign": {"agree": 4, "disagree": 0}, "on_each_pair's_order": {"agree": 6, "disagree": 0}, "mean_difference": 0.155, "mean_absolute_difference_as_percent_of_the_mean_size": 16.0, "mean_absolute_difference_in_changes_between_members_as_percent_of_their_mean_size": 20.3}, "r²SCAN-D4 against ωB97M-V": {"on_each_member's_sign": {"agree": 4, "disagree": 0}, "on_each_pair's_order": {"agree": 5, "disagree": 1}, "mean_difference": 0.197, "mean_absolute_difference_as_percent_of_the_mean_size": 22.9, "mean_absolute_difference_in_changes_between_members_as_percent_of_their_mean_size": 28.2}, "B2GP-PLYP-D3(BJ) against ωB97M-V": {"on_each_member's_sign": {"agree": 4, "disagree": 0}, "on_each_pair's_order": {"agree": 6, "disagree": 0}, "mean_difference": 0.113, "mean_absolute_difference_as_percent_of_the_mean_size": 10.6, "mean_absolute_difference_in_changes_between_members_as_percent_of_their_mean_size": 12.1}, "CCSD(T) against ωB97M-V": {"on_each_member's_sign": {"agree": 3, "disagree": 0}, "on_each_pair's_order": {"agree": 3, "disagree": 0}, "mean_difference": 0.0567, "mean_absolute_difference_as_percent_of_the_mean_size": 9.3, "mean_absolute_difference_in_changes_between_members_as_percent_of_their_mean_size": 10.3}}}, {"quantity": "the threshold at 0 K of dissociative ionisation, in eV", "methods_and_checks": ["A threshold is the least energy that an electron has to bring for the parts at rest, with no barrier or resonance calculated, and a negative one means that the step gives out energy. Single points in PySCF, in a triple-zeta basis with diffuse functions (quadruple zeta for CCSD(T)), on ωB97X-D3(BJ) structures, with a shared spin–orbit shift and, unless the value is vertical, zero-point energy. A member may never have been made. Each ion has the lowest form that any start reached. Other isomers weren't searched for, and may lie lower. The check that follows covers only the members that are marked as within it. On 16 measured thresholds of dissociative ionisation (of halomethanes, three hydrides and three carbonyls), ωB97M-V is off by a mean of 0.25 eV (2.1%), which passes the limit of 3% that was set beforehand, as do its trends."], "members": [{"member": "e⁻ + ZnMe(Me-amd) → ZnMe⁺ + Me-amd + 2 e⁻", "ωB97M-V": 10.91, "PBE0-D3(BJ)": 10.82, "r²SCAN-D4": 10.9, "B2GP-PLYP-D3(BJ)": 11.01}, {"member": "e⁻ + AlMe(Me-amd) → AlMe⁺ + Me-amd + 2 e⁻", "ωB97M-V": 10.93, "PBE0-D3(BJ)": 11.07, "r²SCAN-D4": 11.09, "B2GP-PLYP-D3(BJ)": 11.18, "CCSD(T)": 11.23}, {"member": "e⁻ + GaMe(Me-amd) → GaMe⁺ + Me-amd + 2 e⁻", "ωB97M-V": 10.0, "PBE0-D3(BJ)": 10.0, "r²SCAN-D4": 10.07, "B2GP-PLYP-D3(BJ)": 10.21, "CCSD(T)": 10.21}, {"member": "e⁻ + InMe(Me-amd) → InMe⁺ + Me-amd + 2 e⁻", "ωB97M-V": 9.34, "PBE0-D3(BJ)": 9.2, "r²SCAN-D4": 9.23, "B2GP-PLYP-D3(BJ)": 9.37, "CCSD(T)": 9.4}], "agreement": {"margin": 0.05, "all methods": {"on_each_member's_sign": {"agree": 4, "disagree": 0}, "on_each_pair's_order": {"agree": 5, "disagree": 0, "too_close_to_tell": 1}}, "PBE0-D3(BJ) against ωB97M-V": {"on_each_member's_sign": {"agree": 4, "disagree": 0}, "on_each_pair's_order": {"agree": 5, "disagree": 0, "too_close_to_tell": 1}, "mean_difference": -0.0225, "mean_absolute_difference_as_percent_of_the_mean_size": 0.9, "mean_absolute_difference_in_changes_between_members_as_percent_of_their_mean_size": 16.4}, "r²SCAN-D4 against ωB97M-V": {"on_each_member's_sign": {"agree": 4, "disagree": 0}, "on_each_pair's_order": {"agree": 5, "disagree": 0, "too_close_to_tell": 1}, "mean_difference": 0.0275, "mean_absolute_difference_as_percent_of_the_mean_size": 0.8, "mean_absolute_difference_in_changes_between_members_as_percent_of_their_mean_size": 15.7}, "B2GP-PLYP-D3(BJ) against ωB97M-V": {"on_each_member's_sign": {"agree": 4, "disagree": 0}, "on_each_pair's_order": {"agree": 5, "disagree": 0, "too_close_to_tell": 1}, "mean_difference": 0.147, "mean_absolute_difference_as_percent_of_the_mean_size": 1.4, "mean_absolute_difference_in_changes_between_members_as_percent_of_their_mean_size": 13.6}, "CCSD(T) against ωB97M-V": {"on_each_member's_sign": {"agree": 3, "disagree": 0}, "on_each_pair's_order": {"agree": 3, "disagree": 0}, "mean_difference": 0.19, "mean_absolute_difference_as_percent_of_the_mean_size": 1.9, "mean_absolute_difference_in_changes_between_members_as_percent_of_their_mean_size": 15.1}}}, {"quantity": "the threshold at 0 K of dissociative attachment, with the electron on what remains, in eV", "methods_and_checks": ["A threshold is the least energy that an electron has to bring for the parts at rest, with no barrier or resonance calculated, and a negative one means that the step gives out energy. Single points in PySCF, in a triple-zeta basis with diffuse functions (quadruple zeta for CCSD(T)), on ωB97X-D3(BJ) structures, with a shared spin–orbit shift and, unless the value is vertical, zero-point energy. A member may never have been made. Each ion has the lowest form that any start reached. Other isomers weren't searched for, and may lie lower. Thresholds of attachment aren't checked against measurements."], "members": [{"member": "e⁻ + ZnMe(Me-amd) → ZnMe⁻ + Me-amd", "ωB97M-V": 2.85, "PBE0-D3(BJ)": 2.77, "r²SCAN-D4": 2.73, "B2GP-PLYP-D3(BJ)": 3.01}, {"member": "e⁻ + InMe(Me-amd) → InMe⁻ + Me-amd", "ωB97M-V": 1.83, "PBE0-D3(BJ)": 1.69, "r²SCAN-D4": 1.67, "B2GP-PLYP-D3(BJ)": 1.94, "CCSD(T)": 1.83}], "agreement": {"margin": 0.05, "all methods": {"on_each_member's_sign": {"agree": 2, "disagree": 0}, "on_each_pair's_order": {"agree": 1, "disagree": 0}}, "PBE0-D3(BJ) against ωB97M-V": {"on_each_member's_sign": {"agree": 2, "disagree": 0}, "on_each_pair's_order": {"agree": 1, "disagree": 0}, "mean_difference": -0.11, "mean_absolute_difference_as_percent_of_the_mean_size": 4.7, "mean_absolute_difference_in_changes_between_members_as_percent_of_their_mean_size": 5.9}, "r²SCAN-D4 against ωB97M-V": {"on_each_member's_sign": {"agree": 2, "disagree": 0}, "on_each_pair's_order": {"agree": 1, "disagree": 0}, "mean_difference": -0.14, "mean_absolute_difference_as_percent_of_the_mean_size": 6.0, "mean_absolute_difference_in_changes_between_members_as_percent_of_their_mean_size": 3.9}, "B2GP-PLYP-D3(BJ) against ωB97M-V": {"on_each_member's_sign": {"agree": 2, "disagree": 0}, "on_each_pair's_order": {"agree": 1, "disagree": 0}, "mean_difference": 0.135, "mean_absolute_difference_as_percent_of_the_mean_size": 5.8, "mean_absolute_difference_in_changes_between_members_as_percent_of_their_mean_size": 4.9}}}]}